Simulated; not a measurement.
{"formula": "KLiGeCl4", "space_group": "P2_1/m", "property": "band gap", "method": {"name": "HSE06, without phonons or spin–orbit coupling, but for the values that name the coupling", "program": "dft"}, "notes": ["Coordinates of k are in the reciprocal axes of the conventional cell."], "caution": "The crystal's structure or ground state is in some doubt; see the notes after the results.", "values": {"band_gap_eV": 4.21, "gap_type": "direct", "valence_top_at": "zone-boundary point k = (0.5, 0, 0)", "conduction_bottom_at": "zone-boundary point k = (0.5, 0, 0)", "least_direct_gap_eV": 4.21, "band_gap_with_spin_orbit_eV": 4.21}, "structure": {"cell": {"a": 5.633, "b": 6.819, "c": 10.03, "beta": 114.44}, "sites": [["K", "2e", 0.1842, 0.25, 0.4285], ["Li", "2e", 0.7405, 0.25, 0.8046], ["Ge", "2e", 0.3875, 0.25, 0.0599], ["Cl", "2e", -0.033, 0.25, 0.0701], ["Cl", "2e", 0.812, 0.25, 0.5995], ["Cl", "4f", 0.5659, 0.0092, 0.2374]], "relaxed_in": "r²SCAN+rVV10", "starting_structure": "a calculated one from the Alexandria database"}, "ground_state": {"method": "r²SCAN+rVV10", "program": "dft", "energy_above_hull_meV_per_atom": 65, "band_gap_eV": 3.58, "magnetic_order": "none"}, "notes_on_the_results": {"notes": ["Spin–orbit coupling doesn't change the gap in r²SCAN on this structure, and so is taken not to change HSE06's.", "The remaining notes are on the crystal's structure and ground state.", "The crystal's relaxation moved far from the starting structure."], "on_the_method": {"known_error": "In our tests on ten ionic halides to which it gave 4 to 6 eV, HSE06 was 1.1 to 2.6 eV narrower than the measured band gap."}}, "run_times": {"this_property": ["HSE06 single point with band energies (14 atoms, 16 k-points, bands at 3 k-points): 25 s on 16 vCPUs (Intel Xeon).", "r²SCAN single point (14 atoms, 30 k-points): 8 s on 4 vCPUs (Intel Xeon).", "r²SCAN single point (14 atoms, 120 k-points): 8 s on 16 vCPUs (Intel Xeon).", "r²SCAN single point with band energies (14 atoms, 30 k-points, bands at 77 k-points): 17 s on 16 vCPUs (Intel Xeon).", "r²SCAN single point with band energies (14 atoms, 30 k-points, bands at 5 k-points): 12 s on 4 vCPUs (Intel Xeon).", "r²SCAN+SOC single point with band energies (14 atoms, 30 k-points, with a search for the band edges over many further k-points): 42 s on 16 vCPUs (Intel Xeon).", "Together these used 26 vCPU-minutes.", "Of these, the runs added for a study of the band edges with spin–orbit coupling (methods run: r²SCAN, r²SCAN+SOC) used 19 vCPU-minutes.", "A calculation may also rest on runs that weren't added for it."]}}